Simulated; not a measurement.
{"series": "A vacancy of O, in a stack of amorphous ZrO₂ between TiN(001) electrodes with 5.2 more O per nm², by its depth", "what_changes": "its depth", "about": "These values are gathered from the members' own records, and the series may have further members that aren't given here. A pair of members is compared in the methods that have both. The methods disagree on it if two put it in opposite orders, each by more than any stated margin, and it's otherwise too close to tell if one is within that margin. Signs are counted likewise. A percentage is null where the mean size is within the margin. Agreement between methods doesn't show that they're right.", "quantities": [{"quantity": "the formation energy at the electrode's Fermi level, with atoms from their elements, in eV", "methods_and_checks": ["Plane-wave PAW DFT, with waves that fade out about a cutoff of 510 eV and end at 561, a shifted 2×2×1 k-mesh and 0.2 eV of Gaussian smearing, extrapolated to none. The meta-GGA r²SCAN relaxed all the atoms, and so did the screened hybrid HSE06 for a defect that was put over 3.5 Å into the oxide. The other values, with the meta-GGA LAK's and the GGA PBEsol's, are single points on r²SCAN's structures. Each functional's last run had a search for lower electronic states, and a free spin unless a note says otherwise. A hybrid gives the oxide the widest gap of these, and is the least suited to the metal. Against 10 measured barriers for electrons, in stacks with stoichiometric interfaces, HSE06 was 1.34 eV off on average (42% of their size), mostly too low. That failed our check, as it did no better between like cases than predicting no change. Against 8 measured barriers for electrons, in stacks with oxidised interfaces, HSE06 was 0.80 eV off on average (25% of their size), mostly too low. That failed our check, as it did no better between like cases than predicting no change. A defect's shift of the barrier had the measured sign in 9 of 9 cases in HSE06, as a median over sites, though 7 of those medians were under 0.1 eV. No formation energy or size of a shift was checked. The members also differ in their sites' own bonding. The cell is neutral, so any charge on the defect comes from the electrodes, whose Fermi level sets it. Every value is for this cell's 8.6 × 10¹³ defects per cm², with no correction to a lone defect. Inside the oxide that density favours smaller charges, lowers a positive defect's levels and raises a negative one's. No value has vibrations or temperature."], "members": [{"member": "1.9 Å from the electrode's outer plane at interface 1, where O202 had two Zr and one Ti", "note": "It's only metastable here: a relaxation in which the vacancy hopped or its surroundings rebonded gave a lower formation energy, of about 3.15 eV in r²SCAN. In r²SCAN the bonding also changed over 5 Å from the defect (Zr140–O268), which is particular to this model, and the bands' shifts include that dipole.", "HSE06": 5.5, "LAK": 5.7, "r²SCAN": 5.58, "PBEsol": 5.09}, {"member": "4.1 Å from the electrode's outer plane at interface 1, in the amorphous ZrO₂, where O176 had three Zr", "note": "It's only metastable here: a relaxation in which the vacancy hopped or its surroundings rebonded gave a lower formation energy, of about 4.70 eV in HSE06 and about 3.29 eV in r²SCAN. In HSE06 and r²SCAN the bonding also changed over 5 Å from the defect (10 bonds), which is particular to this model, and the bands' shifts include that dipole.", "HSE06": 4.77, "LAK": 4.73, "r²SCAN": 4.74}, {"member": "6.0 Å from the electrode's outer plane at interface 1, in the amorphous ZrO₂, where O144 had three Zr", "note": "Its charge state is +2 in HSE06, LAK and r²SCAN. In every relaxation with HSE06 and r²SCAN the vacancy hopped or its surroundings rebonded, so those values are of what it became. The place, bonds and peaks given are the first site's, and it may now lie several Å from there. In r²SCAN O174 has left its site, 7.3 Å from the electrode's outer plane at interface 1, in the amorphous ZrO₂, for a place 2.5 Å away and 6.1 Å from the electrode's outer plane at interface 1, in the amorphous ZrO₂. So the values are of the defect together with that rearrangement. In HSE06 and r²SCAN the bonding also changed over 5 Å from the defect (7 bonds), which is particular to this model, and the bands' shifts include that dipole. Atoms there moved by up to 0.8 Å, so in another cell the energy could differ by half an eV or more. By a continuum model that is good to about a factor of two, with a charge of +2 its periodic copies raise the formation energy by roughly 0.1 eV, against a lone defect's between the same electrodes.", "HSE06": 3.73, "LAK": 4.02, "r²SCAN": 3.99}, {"member": "7.8 Å from the electrode's outer plane at interface 1, in the amorphous ZrO₂, where O244 had three Zr", "note": "Its charge state is +2 in HSE06, LAK and r²SCAN. In every relaxation with HSE06 and r²SCAN the vacancy hopped or its surroundings rebonded, so those values are of what it became. The place, bonds and peaks given are the first site's, and it may now lie several Å from there. In r²SCAN O268 has left its site, 6.4 Å from the electrode's outer plane at interface 1, in the amorphous ZrO₂, for a place 2.3 Å away and 7.7 Å from the electrode's outer plane at interface 1, in the amorphous ZrO₂. So the values are of the defect together with that rearrangement. In HSE06 the bonding also changed over 5 Å from the defect (O209–Zr231 and O234–Zr275), which is particular to this model, and the bands' shifts include that dipole. By a continuum model that is good to about a factor of two, with a charge of +2 its periodic copies raise the formation energy by roughly 0.2 eV, against a lone defect's between the same electrodes.", "HSE06": 2.49, "LAK": 2.76, "r²SCAN": 2.74}, {"member": "9.6 Å from the electrode's outer plane at interface 2, in the amorphous ZrO₂, where O149 had three Zr", "note": "Its charge state is +1 in HSE06, LAK and r²SCAN. It's only metastable here: a relaxation in which the vacancy hopped or its surroundings rebonded gave a lower formation energy, of about 3.13 eV in HSE06 and about 4.38 eV in r²SCAN. In HSE06 the bonding also changed over 5 Å from the defect (Zr162–O198), which is particular to this model, and the bands' shifts include that dipole.", "HSE06": 5.59, "LAK": 5.52, "r²SCAN": 5.61}, {"member": "7.3 Å from the electrode's outer plane at interface 2, in the amorphous ZrO₂, where O207 had three Zr", "note": "Its charge state is +2 in HSE06, LAK and r²SCAN. In every relaxation with r²SCAN the vacancy hopped or its surroundings rebonded, so those values are of what it became. The place, bonds and peaks given are the first site's, and it may now lie several Å from there. In r²SCAN O243 has left its site, 7.6 Å from the electrode's outer plane at interface 2, in the amorphous ZrO₂, for a place 1.8 Å away and 7.0 Å from the electrode's outer plane at interface 2, in the amorphous ZrO₂. So the values are of the defect together with that rearrangement. The values in HSE06 are of another structure than r²SCAN's lowest, which doesn't have the same rearrangement. It's only metastable here: a relaxation in which the vacancy hopped or its surroundings rebonded gave a lower formation energy, of about 2.93 eV in HSE06. In HSE06 and r²SCAN the bonding also changed over 5 Å from the defect (12 bonds), which is particular to this model, and the bands' shifts include that dipole. Atoms there moved by up to 1.2 Å, so in another cell the energy could differ by half an eV or more. By a continuum model that is good to about a factor of two, with a charge of +2 its periodic copies raise the formation energy by roughly 0.2 eV, against a lone defect's between the same electrodes.", "HSE06": 3.73, "LAK": 2.74, "r²SCAN": 2.94}, {"member": "5.9 Å from the electrode's outer plane at interface 2, in the amorphous ZrO₂, where O271 had four Zr", "note": "Its charge state is +2 in HSE06, LAK and r²SCAN. In HSE06 and r²SCAN the bonding also changed over 5 Å from the defect (8 bonds), which is particular to this model, and the bands' shifts include that dipole. By a continuum model that is good to about a factor of two, with a charge of +2 its periodic copies raise the formation energy by roughly 0.1 eV, against a lone defect's between the same electrodes.", "HSE06": 3.23, "LAK": 3.45, "r²SCAN": 3.44}, {"member": "3.9 Å from the electrode's outer plane at interface 2, in the amorphous ZrO₂, where O246 had three Zr", "note": "In every relaxation with HSE06 and r²SCAN the vacancy hopped or its surroundings rebonded, so those values are of what it became. The place, bonds and peaks given are the first site's, and it may now lie several Å from there. In r²SCAN O271 has left its site, 5.9 Å from the electrode's outer plane at interface 2, in the amorphous ZrO₂, for a place 1.9 Å away and 4.5 Å from the electrode's outer plane at interface 2, in the amorphous ZrO₂. So the values are of the defect together with that rearrangement. In HSE06 and r²SCAN the bonding also changed over 5 Å from the defect (10 bonds), which is particular to this model, and the bands' shifts include that dipole. Atoms there moved by up to 1.0 Å, so in another cell the energy could differ by half an eV or more.", "HSE06": 3.23, "LAK": 3.45, "r²SCAN": 3.44}, {"member": "2.0 Å from the electrode's outer plane at interface 2, where O298 had two Zr and one Ti", "note": "In every relaxation with r²SCAN the vacancy hopped or its surroundings rebonded, so those values are of what it became. The place, bonds and peaks given are the first site's, and it may now lie several Å from there. In r²SCAN O276 has left its site, 2.0 Å from the electrode's outer plane at interface 2, for a place 2.1 Å away and 2.0 Å from the electrode's outer plane at interface 2. So the values are of the defect together with that rearrangement. In r²SCAN the bonding also changed over 5 Å from the defect (9 bonds), which is particular to this model, and the bands' shifts include that dipole. Atoms there moved by up to 0.8 Å, so in another cell the energy could differ by half an eV or more.", "HSE06": 1.31, "LAK": 1.75, "r²SCAN": 1.66, "PBEsol": 1.37}], "agreement": {"margin": 0.05, "all methods": {"on_each_member's_sign": {"agree": 9, "disagree": 0}, "on_each_pair's_order": {"agree": 30, "disagree": 3, "too_close_to_tell": 3}}, "LAK against HSE06": {"on_each_member's_sign": {"agree": 9, "disagree": 0}, "on_each_pair's_order": {"agree": 30, "disagree": 3, "too_close_to_tell": 3}, "mean_difference": 0.06, "mean_absolute_difference_as_percent_of_the_mean_size": 8.2, "mean_absolute_difference_in_changes_between_members_as_percent_of_their_mean_size": 25.0}, "r²SCAN against HSE06": {"on_each_member's_sign": {"agree": 9, "disagree": 0}, "on_each_pair's_order": {"agree": 31, "disagree": 2, "too_close_to_tell": 3}, "mean_difference": 0.0622, "mean_absolute_difference_as_percent_of_the_mean_size": 6.6, "mean_absolute_difference_in_changes_between_members_as_percent_of_their_mean_size": 20.2}, "PBEsol against HSE06": {"on_each_member's_sign": {"agree": 2, "disagree": 0}, "on_each_pair's_order": {"agree": 1, "disagree": 0}, "mean_difference": -0.175, "mean_absolute_difference_as_percent_of_the_mean_size": 6.9, "mean_absolute_difference_in_changes_between_members_as_percent_of_their_mean_size": 11.2}}}, {"quantity": "the shift of the electron barrier at the nearer interface, in eV", "methods_and_checks": ["Plane-wave PAW DFT, with waves that fade out about a cutoff of 510 eV and end at 561, a shifted 2×2×1 k-mesh and 0.2 eV of Gaussian smearing, extrapolated to none. The meta-GGA r²SCAN relaxed all the atoms, and so did the screened hybrid HSE06 for a defect that was put over 3.5 Å into the oxide. The other values, with the meta-GGA LAK's and the GGA PBEsol's, are single points on r²SCAN's structures. Each functional's last run had a search for lower electronic states, and a free spin unless a note says otherwise. A hybrid gives the oxide the widest gap of these, and is the least suited to the metal. Against 10 measured barriers for electrons, in stacks with stoichiometric interfaces, HSE06 was 1.34 eV off on average (42% of their size), mostly too low. That failed our check, as it did no better between like cases than predicting no change. Against 8 measured barriers for electrons, in stacks with oxidised interfaces, HSE06 was 0.80 eV off on average (25% of their size), mostly too low. That failed our check, as it did no better between like cases than predicting no change. A defect's shift of the barrier had the measured sign in 9 of 9 cases in HSE06, as a median over sites, though 7 of those medians were under 0.1 eV. No formation energy or size of a shift was checked. The members also differ in their sites' own bonding. The cell is neutral, so any charge on the defect comes from the electrodes, whose Fermi level sets it. Every value is for this cell's 8.6 × 10¹³ defects per cm², with no correction to a lone defect. Inside the oxide that density favours smaller charges, lowers a positive defect's levels and raises a negative one's. No value has vibrations or temperature."], "members": [{"member": "1.9 Å from the electrode's outer plane at interface 1, where O202 had two Zr and one Ti", "note": "It's only metastable here: a relaxation in which the vacancy hopped or its surroundings rebonded gave a lower formation energy, of about 3.15 eV in r²SCAN. In r²SCAN the bonding also changed over 5 Å from the defect (Zr140–O268), which is particular to this model, and the bands' shifts include that dipole.", "HSE06": -0.24, "LAK": -0.2, "r²SCAN": -0.2, "PBEsol": -0.18}, {"member": "4.1 Å from the electrode's outer plane at interface 1, in the amorphous ZrO₂, where O176 had three Zr", "note": "It's only metastable here: a relaxation in which the vacancy hopped or its surroundings rebonded gave a lower formation energy, of about 4.70 eV in HSE06 and about 3.29 eV in r²SCAN. In HSE06 and r²SCAN the bonding also changed over 5 Å from the defect (10 bonds), which is particular to this model, and the bands' shifts include that dipole.", "HSE06": -0.18, "LAK": -0.26, "r²SCAN": -0.25}], "agreement": {"margin": 0.02, "all methods": {"on_each_member's_sign": {"agree": 2, "disagree": 0}, "on_each_pair's_order": {"agree": 0, "disagree": 1}}, "LAK against HSE06": {"on_each_member's_sign": {"agree": 2, "disagree": 0}, "on_each_pair's_order": {"agree": 0, "disagree": 1}, "mean_difference": -0.02, "mean_absolute_difference_as_percent_of_the_mean_size": 28.6, "mean_absolute_difference_in_changes_between_members_as_percent_of_their_mean_size": 200.0}, "r²SCAN against HSE06": {"on_each_member's_sign": {"agree": 2, "disagree": 0}, "on_each_pair's_order": {"agree": 0, "disagree": 1}, "mean_difference": -0.015, "mean_absolute_difference_as_percent_of_the_mean_size": 26.2, "mean_absolute_difference_in_changes_between_members_as_percent_of_their_mean_size": 183.3}}}]}